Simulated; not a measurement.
{"material": "amorphous Al₀.₉Ti₀.₁O₁.₅₅ on 4H-SiC", "family": "amorphous insulators on GaN and silicon carbide", "design": {"channel": "4H-SiC", "host": "Al", "guest": "Ti", "share": 0.1, "nitrogen": 0}, "what": "one periodic stack of amorphous Al₀.₉Ti₀.₁O₁.₅₅ and 4H-SiC(0001), with two interfaces", "formula": "Al40Ti4C120H24O80Si120", "method": "Quenched from the melt with the learned potential PET-MAD, and partly relaxed in r²SCAN with the channel's inner planes held. The barriers use this stack's line-up, HSE06 edges for the channel, and dielectric-dependent PBE0 edges for the vibrating glass. The channel is two mirrored halves, whose backs are capped with hydrogen and face each other across a gap.", "check_against_measurements": {"summary": "Barriers for holes were compared with 18 photoemission values from three groups, mostly of simple oxides on GaN. A change of insulator within one group's values was 0.63 eV off, against 1.03 eV for predicting no change, but among the metal oxides alone it was hardly better than predicting no change. Barriers for electrons failed the same check (1.6 eV off, no better than no change), and oxynitrides, the interface's own dipole and the other properties are unchecked.", "properties": {"barrier for holes": {"bar": "missed, with an error in a change of 0.63 eV, where 0.5 was allowed and predicting no change gives 1.03", "least_change_taken_as_resolved": "0.65 eV"}}, "failed": {"barrier for electrons": "an error in a change of 1.63 eV, against a bar of 0.50 and 1.60 for predicting no change"}}, "known_limit": "Against 12 measured cases on GaN and SiC, ten of this method's conduction edges were within about 0.8 eV, as often high as low. MgO's was about 3 eV too low, and that of an oxide of Al and Ti 1.5 eV too high. So a change in the barrier for electrons between insulators was no better than predicting none.", "caveats": ["By our own rule, a cell is partly crystallised if its cations' strongest Bragg peak is over half a perfect crystal's. Glassy ones have 0.15 to 0.4 of it, and some lie between.", "The hybrid's gaps of these glasses can miss those of real films by about 2 eV either way. Silica's is 9.9 eV against a measured 8.9 (Afanas'ev and Stesmans, 2000), and MgO's barriers on GaN are 2.3 eV for holes and 0.1 for electrons, against a measured 1.2 and 2.8 (Supardan and colleagues, 2019)."], "why_null": "On GaN, this method put the conduction edge about 3 eV too low for MgO, and 1.5 eV too high for an oxide of Al and Ti, so it gives no barrier for electrons for insulators like those.", "against_photoemission": "This very pair wasn't compared. In the check's Al₂O₃ on 4H-SiC, the insulator's conduction edge over the channel's valence edge is 0.82 eV below one group's measured value, and the barrier for holes is 0.71 eV above one group's measured value. This design may miss by another amount.", "quench_ps": 13.8, "partly_crystallised": false, "strongest_bragg_peak_of_the_cations": 0.186, "barriers_ev": {"electrons": null, "holes": 2.928}, "r2scan_gap_at_one_k_point_ev": 1.378, "largest_force_left_ev_angstrom": 0.122, "structure_from_learned_potential": {"lattice_angstrom": [[9.228, 5.328, 0.0], [-9.228, 5.328, 0.0], [0.0, 0.0, 44.789]], "sites_fractional": [["Si", 0.0043, 0.5059, 0.6113], ["Si", 0.1654, 0.8393, 0.6127], ["Si", 0.006, 0.0092, 0.6114], ["Si", 0.1689, 0.3368, 0.6101], ["Si", 0.331, 0.6681, 0.6131], ["Si", 0.3348, 0.1704, 0.6096], ["Si", 0.5029, 0.5047, 0.6124], ["Si", 0.669, 0.8429, 0.6141], ["Si", 0.4968, 0.0001, 0.6111], ["Si", 0.6634, 0.3321, 0.6128], ["Si", 0.8345, 0.6712, 0.6105], ["Si", 0.8409, 0.1741, 0.6122], ["C", 0.1683, 0.6739, 0.598], ["C", 0.3313, 0.0015, 0.5971], ["C", 0.1696, 0.1711, 0.5963], ["C", 0.3364, 0.5043, 0.5984], ["C", 0.4994, 0.834, 0.5988], ["C", 0.5024, 0.3371, 0.5976], ["C", 0.6685, 0.6736, 0.5987], ["C", 0.8368, 0.0055, 0.5985], ["C", 0.6689, 0.1692, 0.5991], ["C", 0.8316, 0.5002, 0.5988], ["C", 0.0001, 0.8381, 0.598], ["C", 0.0029, 0.3391, 0.597], ["Si", 0.1674, 0.6684, 0.5558], ["Si", 0.3325, 0.9994, 0.5553], ["Si", 0.1669, 0.1672, 0.5549], ["Si", 0.3341, 0.501, 0.5559], ["Si", 0.4997, 0.8328, 0.5562], ["Si", 0.5007, 0.334, 0.5555], ["Si", 0.6668, 0.6683, 0.5561], ["Si", 0.8337, 0.0007, 0.5561], ["Si", 0.6674, 0.1674, 0.5561], ["Si", 0.8324, 0.4993, 0.5559], ["Si", 0.0, 0.8343, 0.5555], ["Si", 0.0003, 0.3342, 0.5553], ["C", 0.1667, 0.5, 0.5417], ["C", 0.3333, 0.8333, 0.5417], ["C", 0.1667, 1.0, 0.5417], ["C", 0.3333, 0.3333, 0.5417], ["C", 0.5, 0.6667, 0.5417], ["C", 0.5, 0.1667, 0.5417], ["C", 0.6667, 0.5, 0.5417], ["C", 0.8333, 0.8333, 0.5417], ["C", 0.6667, 1.0, 0.5417], ["C", 0.8333, 0.3333, 0.5417], ["C", 0.0, 0.6667, 0.5417], ["C", 0.0, 0.1667, 0.5417], ["Si", 0.1667, 0.5, 0.4994], ["Si", 0.3333, 0.8333, 0.4994], ["Si", 0.1667, 1.0, 0.4994], ["Si", 0.3333, 0.3333, 0.4994], ["Si", 0.5, 0.6667, 0.4994], ["Si", 0.5, 0.1667, 0.4994], ["Si", 0.6667, 0.5, 0.4994], ["Si", 0.8333, 0.8333, 0.4994], ["Si", 0.6667, 1.0, 0.4994], ["Si", 0.8333, 0.3333, 0.4994], ["Si", 0.0, 0.6667, 0.4994], ["Si", 0.0, 0.1667, 0.4994], ["C", 0.1667, 0.6667, 0.4853], ["C", 0.3333, 0.0, 0.4853], ["C", 0.1667, 0.1667, 0.4853], ["C", 0.3333, 0.5, 0.4853], ["C", 0.5, 0.8333, 0.4853], ["C", 0.5, 0.3333, 0.4853], ["C", 0.6667, 0.6667, 0.4853], ["C", 0.8333, 0.0, 0.4853], ["C", 0.6667, 0.1667, 0.4853], ["C", 0.8333, 0.5, 0.4853], ["C", 0.0, 0.8333, 0.4853], ["C", 0.0, 0.3333, 0.4853], ["Si", 0.1667, 0.6667, 0.4432], ["Si", 0.3333, 0.0, 0.4432], ["Si", 0.1667, 0.1667, 0.4432], ["Si", 0.3333, 0.5, 0.4432], ["Si", 0.5, 0.8333, 0.4432], ["Si", 0.5, 0.3333, 0.4432], ["Si", 0.6667, 0.6667, 0.4432], ["Si", 0.8333, 0.0, 0.4432], ["Si", 0.6667, 0.1667, 0.4432], ["Si", 0.8333, 0.5, 0.4432], ["Si", 0.0, 0.8333, 0.4432], ["Si", 0.0, 0.3333, 0.4432], ["C", 1.0, 0.5, 0.4293], ["C", 0.1667, 0.8333, 0.4293], ["C", 0.0, 0.0, 0.4293], ["C", 0.1667, 0.3333, 0.4293], ["C", 0.3333, 0.6667, 0.4293], ["C", 0.3333, 0.1667, 0.4293], ["C", 0.5, 0.5, 0.4293], ["C", 0.6667, 0.8333, 0.4293], ["C", 0.5, 1.0, 0.4293], ["C", 0.6667, 0.3333, 0.4293], ["C", 0.8333, 0.6667, 0.4293], ["C", 0.8333, 0.1667, 0.4293], ["Si", 1.0, 0.5, 0.387], ["Si", 0.1667, 0.8333, 0.387], ["Si", 0.0, 0.0, 0.387], ["Si", 0.1667, 0.3333, 0.387], ["Si", 0.3333, 0.6667, 0.387], ["Si", 0.3333, 0.1667, 0.387], ["Si", 0.5, 0.5, 0.387], ["Si", 0.6667, 0.8333, 0.387], ["Si", 0.5, 1.0, 0.387], ["Si", 0.6667, 0.3333, 0.387], ["Si", 0.8333, 0.6667, 0.387], ["Si", 0.8333, 0.1667, 0.387], ["C", 0.1667, 0.6667, 0.3729], ["C", 0.3333, 0.0, 0.3729], ["C", 0.1667, 0.1667, 0.3729], ["C", 0.3333, 0.5, 0.3729], ["C", 0.5, 0.8333, 0.3729], ["C", 0.5, 0.3333, 0.3729], ["C", 0.6667, 0.6667, 0.3729], ["C", 0.8333, 0.0, 0.3729], ["C", 0.6667, 0.1667, 0.3729], ["C", 0.8333, 0.5, 0.3729], ["C", 0.0, 0.8333, 0.3729], ["C", 0.0, 0.3333, 0.3729], ["H", 0.1667, 0.6667, 0.349], ["H", 0.3333, 0.0, 0.349], ["H", 0.1667, 0.1667, 0.349], ["H", 0.3333, 0.5, 0.349], ["H", 0.5, 0.8333, 0.349], ["H", 0.5, 0.3333, 0.349], ["H", 0.6667, 0.6667, 0.349], ["H", 0.8333, 0.0, 0.349], ["H", 0.6667, 0.1667, 0.349], ["H", 0.8333, 0.5, 0.349], ["H", 0.0, 0.8333, 0.349], ["H", 0.0, 0.3333, 0.349], ["Si", 0.0018, 0.5015, 0.9988], ["Si", 0.1687, 0.8362, 0.0022], ["Si", 0.0042, 0.0024, 0.0024], ["Si", 0.1657, 0.3315, 0.0022], ["Si", 0.3341, 0.6706, 0.0007], ["Si", 0.3334, 0.1715, 0.9982], ["Si", 0.4964, 0.5013, 0.9998], ["Si", 0.665, 0.8317, 0.9992], ["Si", 0.4967, 0.9988, 0.9982], ["Si", 0.6757, 0.3373, 0.996], ["Si", 0.8349, 0.6675, 0.0001], ["Si", 0.8349, 0.1636, 0.9989], ["C", 0.1674, 0.6678, 0.0141], ["C", 0.3347, 0.0046, 0.0137], ["C", 0.1686, 0.1677, 0.0158], ["C", 0.3313, 0.5018, 0.0145], ["C", 0.5009, 0.8354, 0.0143], ["C", 0.5047, 0.3362, 0.0116], ["C", 0.6657, 0.6657, 0.0134], ["C", 0.8332, 0.9981, 0.0137], ["C", 0.6675, 0.1662, 0.0113], ["C", 0.8355, 0.5011, 0.0135], ["C", 0.0013, 0.8344, 0.015], ["C", 0.9982, 0.3324, 0.0137], ["Si", 0.1667, 0.6665, 0.0564], ["Si", 0.3339, 0.0014, 0.056], ["Si", 0.1674, 0.1667, 0.057], ["Si", 0.3332, 0.5006, 0.0565], ["Si", 0.5003, 0.834, 0.0561], ["Si", 0.5016, 0.3339, 0.055], ["Si", 0.6661, 0.666, 0.0559], ["Si", 0.8328, 0.9997, 0.0561], ["Si", 0.6668, 0.1668, 0.055], ["Si", 0.8331, 0.4997, 0.0556], ["Si", 0.0001, 0.8334, 0.0568], ["Si", 0.999, 0.333, 0.056], ["C", 0.1667, 0.5, 0.0701], ["C", 0.3333, 0.8333, 0.0701], ["C", 0.1667, 1.0, 0.0701], ["C", 0.3333, 0.3333, 0.0701], ["C", 0.5, 0.6667, 0.0701], ["C", 0.5, 0.1667, 0.0701], ["C", 0.6667, 0.5, 0.0701], ["C", 0.8333, 0.8333, 0.0701], ["C", 0.6667, 1.0, 0.0701], ["C", 0.8333, 0.3333, 0.0701], ["C", 0.0, 0.6667, 0.0701], ["C", 0.0, 0.1667, 0.0701], ["Si", 0.1667, 0.5, 0.1124], ["Si", 0.3333, 0.8333, 0.1124], ["Si", 0.1667, 1.0, 0.1124], ["Si", 0.3333, 0.3333, 0.1124], ["Si", 0.5, 0.6667, 0.1124], ["Si", 0.5, 0.1667, 0.1124], ["Si", 0.6667, 0.5, 0.1124], ["Si", 0.8333, 0.8333, 0.1124], ["Si", 0.6667, 1.0, 0.1124], ["Si", 0.8333, 0.3333, 0.1124], ["Si", 0.0, 0.6667, 0.1124], ["Si", 0.0, 0.1667, 0.1124], ["C", 0.1667, 0.6667, 0.1265], ["C", 0.3333, 0.0, 0.1265], ["C", 0.1667, 0.1667, 0.1265], ["C", 0.3333, 0.5, 0.1265], ["C", 0.5, 0.8333, 0.1265], ["C", 0.5, 0.3333, 0.1265], ["C", 0.6667, 0.6667, 0.1265], ["C", 0.8333, 0.0, 0.1265], ["C", 0.6667, 0.1667, 0.1265], ["C", 0.8333, 0.5, 0.1265], ["C", 0.0, 0.8333, 0.1265], ["C", 0.0, 0.3333, 0.1265], ["Si", 0.1667, 0.6667, 0.1687], ["Si", 0.3333, 0.0, 0.1687], ["Si", 0.1667, 0.1667, 0.1687], ["Si", 0.3333, 0.5, 0.1687], ["Si", 0.5, 0.8333, 0.1687], ["Si", 0.5, 0.3333, 0.1687], ["Si", 0.6667, 0.6667, 0.1687], ["Si", 0.8333, 0.0, 0.1687], ["Si", 0.6667, 0.1667, 0.1687], ["Si", 0.8333, 0.5, 0.1687], ["Si", 0.0, 0.8333, 0.1687], ["Si", 0.0, 0.3333, 0.1687], ["C", 1.0, 0.5, 0.1826], ["C", 0.1667, 0.8333, 0.1826], ["C", 0.0, 0.0, 0.1826], ["C", 0.1667, 0.3333, 0.1826], ["C", 0.3333, 0.6667, 0.1826], ["C", 0.3333, 0.1667, 0.1826], ["C", 0.5, 0.5, 0.1826], ["C", 0.6667, 0.8333, 0.1826], ["C", 0.5, 1.0, 0.1826], ["C", 0.6667, 0.3333, 0.1826], ["C", 0.8333, 0.6667, 0.1826], ["C", 0.8333, 0.1667, 0.1826], ["Si", 1.0, 0.5, 0.2249], ["Si", 0.1667, 0.8333, 0.2249], ["Si", 0.0, 0.0, 0.2249], ["Si", 0.1667, 0.3333, 0.2249], ["Si", 0.3333, 0.6667, 0.2249], ["Si", 0.3333, 0.1667, 0.2249], ["Si", 0.5, 0.5, 0.2249], ["Si", 0.6667, 0.8333, 0.2249], ["Si", 0.5, 1.0, 0.2249], ["Si", 0.6667, 0.3333, 0.2249], ["Si", 0.8333, 0.6667, 0.2249], ["Si", 0.8333, 0.1667, 0.2249], ["C", 0.1667, 0.6667, 0.2389], ["C", 0.3333, 0.0, 0.2389], ["C", 0.1667, 0.1667, 0.2389], ["C", 0.3333, 0.5, 0.2389], ["C", 0.5, 0.8333, 0.2389], ["C", 0.5, 0.3333, 0.2389], ["C", 0.6667, 0.6667, 0.2389], ["C", 0.8333, 0.0, 0.2389], ["C", 0.6667, 0.1667, 0.2389], ["C", 0.8333, 0.5, 0.2389], ["C", 0.0, 0.8333, 0.2389], ["C", 0.0, 0.3333, 0.2389], ["H", 0.1667, 0.6667, 0.2628], ["H", 0.3333, 0.0, 0.2628], ["H", 0.1667, 0.1667, 0.2628], ["H", 0.3333, 0.5, 0.2628], ["H", 0.5, 0.8333, 0.2628], ["H", 0.5, 0.3333, 0.2628], ["H", 0.6667, 0.6667, 0.2628], ["H", 0.8333, 0.0, 0.2628], ["H", 0.6667, 0.1667, 0.2628], ["H", 0.8333, 0.5, 0.2628], ["H", 0.0, 0.8333, 0.2628], ["H", 0.0, 0.3333, 0.2628], ["Al", 0.6371, 0.7649, 0.7451], ["Al", 0.0499, 0.3396, 0.8912], ["O", 0.8144, 0.9014, 0.7508], ["O", 0.3741, 0.8593, 0.8034], ["Al", 0.8294, 0.599, 0.8768], ["Al", 0.3237, 0.4114, 0.8236], ["O", 0.0117, 0.6943, 0.861], ["O", 0.6485, 0.8166, 0.963], ["O", 0.6746, 0.8644, 0.65], ["O", 0.5227, 0.5058, 0.6485], ["Al", 0.8651, 0.4237, 0.937], ["O", 0.3612, 0.0784, 0.6962], ["O", 0.8565, 0.6881, 0.9642], ["O", 0.4918, 0.762, 0.765], ["O", 0.4841, 0.0047, 0.7414], ["O", 0.0143, 0.8531, 0.9123], ["Ti", 0.1596, 0.5822, 0.6774], ["O", 0.4458, 0.3744, 0.9143], ["O", 0.1629, 0.3114, 0.9659], ["Al", 0.1721, 0.4921, 0.778], ["O", 0.7306, 0.5741, 0.7002], ["O", 0.0542, 0.7112, 0.8027], ["O", 0.8657, 0.1875, 0.6487], ["O", 0.2986, 0.5536, 0.8087], ["Al", 0.3652, 0.6235, 0.8773], ["Ti", 0.74, 0.502, 0.7366], ["O", 0.0812, 0.4015, 0.6949], ["Al", 0.1072, 0.6931, 0.7316], ["Al", 0.0089, 0.8388, 0.9495], ["Al", 0.9237, 0.9215, 0.8926], ["Al", 0.6416, 0.5779, 0.7941], ["O", 0.394, 0.4834, 0.8595], ["O", 0.0003, 0.4359, 0.7948], ["Al", 0.0983, 0.6616, 0.8926], ["O", 0.145, 0.2761, 0.9143], ["Al", 0.0221, 0.1572, 0.9435], ["O", 0.4172, 0.2298, 0.8585], ["Al", 0.3442, 0.0436, 0.735], ["O", 0.7083, 0.346, 0.9599], ["O", 0.8888, 0.0337, 0.9162], ["O", 0.0498, 0.1046, 0.7503], ["O", 0.6177, 0.9998, 0.9038], ["O", 0.9487, 0.9139, 0.822], ["Al", 0.8805, 0.5265, 0.7978], ["Al", 0.6692, 0.5076, 0.6651], ["O", 0.4665, 0.6674, 0.9088], ["O", 0.4612, 0.7781, 0.8514], ["O", 0.4927, 0.1761, 0.8072], ["O", 0.7859, 0.3575, 0.8269], ["Al", 0.7682, 0.7976, 0.8362], ["O", 0.6463, 0.0996, 0.6922], ["O", 0.7992, 0.1598, 0.751], ["O", 0.8778, 0.0482, 0.6958], ["O", 0.3434, 0.6883, 0.9631], ["O", 0.3362, 0.166, 0.6464], ["Al", 0.4959, 0.6748, 0.9457], ["Al", 0.6644, 0.1529, 0.7303], ["O", 0.6436, 0.3287, 0.6519], ["Al", 0.9099, 0.2966, 0.8214], ["O", 0.643, 0.6081, 0.7541], ["O", 0.9258, 0.5906, 0.7511], ["O", 0.0177, 0.5191, 0.6473], ["Al", 0.4545, 0.7382, 0.8082], ["Al", 0.524, 0.1404, 0.6721], ["Ti", 0.1919, 0.0636, 0.6741], ["O", 0.1886, 0.2272, 0.8259], ["O", 0.0274, 0.8948, 0.6991], ["Al", 0.6071, 0.9508, 0.8671], ["O", 0.0159, 0.0031, 0.965], ["Al", 0.32, 0.8349, 0.9448], ["O", 0.0373, 0.0331, 0.648], ["Al", 0.6925, 0.9613, 0.6828], ["Al", 0.0401, 0.8161, 0.831], ["O", 0.9117, 0.5532, 0.9073], ["Al", 0.2173, 0.249, 0.74], ["Al", 0.8872, 0.083, 0.7678], ["O", 0.4852, 0.0045, 0.6467], ["O", 0.564, 0.0782, 0.8494], ["Al", 0.7688, 0.1003, 0.924], ["O", 0.167, 0.8367, 0.9646], ["O", 0.4721, 0.9799, 0.9622], ["O", 0.464, 0.5074, 0.9633], ["O", 0.1636, 0.5333, 0.883], ["O", 0.8853, 0.2928, 0.9134], ["O", 0.0261, 0.6397, 0.6958], ["O", 0.2769, 0.7285, 0.7091], ["Al", 0.4343, 0.8179, 0.7317], ["O", 0.3577, 0.2047, 0.7523], ["O", 0.9814, 0.2632, 0.8548], ["Al", 0.4098, 0.0081, 0.826], ["O", 0.6165, 0.721, 0.8112], ["O", 0.6497, 0.3093, 0.7262], ["O", 0.1607, 0.3256, 0.6463], ["O", 0.2257, 0.396, 0.7562], ["O", 0.8347, 0.6605, 0.6483], ["O", 0.7964, 0.6304, 0.8172], ["Al", 0.3221, 0.3316, 0.9417], ["Al", 0.4928, 0.2944, 0.7814], ["O", 0.1444, 0.8482, 0.6497], ["O", 0.1963, 0.8805, 0.7499], ["O", 0.7951, 0.7475, 0.8735], ["O", 0.1776, 0.1943, 0.6997], ["O", 0.5878, 0.8279, 0.7119], ["O", 0.4659, 0.4223, 0.8014], ["O", 0.3084, 0.6519, 0.6494], ["O", 0.1994, 0.6511, 0.7608], ["O", 0.0631, 0.0526, 0.8689], ["O", 0.0075, 0.5023, 0.9627], ["Al", 0.2126, 0.792, 0.783], ["O", 0.2287, 0.9658, 0.8346], ["Al", 0.6068, 0.2704, 0.8436], ["Al", 0.9869, 0.7494, 0.6736], ["Al", 0.9715, 0.0928, 0.8383], ["O", 0.3235, 0.1884, 0.9626], ["O", 0.853, 0.152, 0.9618], ["Ti", 0.0219, 0.2327, 0.6747], ["Al", 0.4822, 0.3974, 0.8784], ["Al", 0.95, 0.9763, 0.7217], ["O", 0.662, 0.4389, 0.8673], ["Al", 0.2317, 0.1226, 0.8505], ["O", 0.7716, 0.9594, 0.8526], ["O", 0.6837, 0.4282, 0.7789], ["O", 0.2549, 0.7893, 0.9094], ["O", 0.9029, 0.1391, 0.805]]}, "structure_after_r2scan": {"lattice_angstrom": [[9.228, 5.328, 0.0], [-9.228, 5.328, 0.0], [0.0, 0.0, 44.789]], "sites_fractional": [["Si", 0.0024, 0.5026, 0.6112], ["Si", 0.1649, 0.8375, 0.6123], ["Si", 0.0044, 0.0072, 0.6115], ["Si", 0.168, 0.3348, 0.6104], ["Si", 0.3299, 0.6654, 0.6131], ["Si", 0.3333, 0.1684, 0.6097], ["Si", 0.5018, 0.502, 0.6126], ["Si", 0.6673, 0.8395, 0.614], ["Si", 0.496, 0.9982, 0.6112], ["Si", 0.6616, 0.3286, 0.6128], ["Si", 0.8331, 0.6681, 0.6108], ["Si", 0.8392, 0.1711, 0.6122], ["C", 0.167, 0.6715, 0.598], ["C", 0.3309, 0.0001, 0.5971], ["C", 0.1684, 0.1694, 0.5964], ["C", 0.3355, 0.5021, 0.5984], ["C", 0.4982, 0.8322, 0.5988], ["C", 0.5009, 0.3347, 0.5976], ["C", 0.6676, 0.6713, 0.5988], ["C", 0.8353, 0.0028, 0.5985], ["C", 0.6679, 0.1668, 0.599], ["C", 0.8303, 0.4979, 0.5988], ["C", 0.9986, 0.8357, 0.5982], ["C", 0.0018, 0.3366, 0.597], ["Si", 0.1673, 0.668, 0.5559], ["Si", 0.3323, 0.9991, 0.5554], ["Si", 0.1668, 0.167, 0.555], ["Si", 0.334, 0.5005, 0.556], ["Si", 0.4994, 0.8324, 0.5563], ["Si", 0.5003, 0.3336, 0.5556], ["Si", 0.6667, 0.668, 0.5562], ["Si", 0.8336, 0.0002, 0.5561], ["Si", 0.6673, 0.1671, 0.5561], ["Si", 0.8321, 0.4987, 0.5559], ["Si", 0.9996, 0.8339, 0.5556], ["Si", 0.0002, 0.3337, 0.5554], ["C", 0.1667, 0.5, 0.5417], ["C", 0.3333, 0.8333, 0.5417], ["C", 0.1667, 1.0, 0.5417], ["C", 0.3333, 0.3333, 0.5417], ["C", 0.5, 0.6667, 0.5417], ["C", 0.5, 0.1667, 0.5417], ["C", 0.6667, 0.5, 0.5417], ["C", 0.8333, 0.8333, 0.5417], ["C", 0.6667, 1.0, 0.5417], ["C", 0.8333, 0.3333, 0.5417], ["C", 0.0, 0.6667, 0.5417], ["C", 0.0, 0.1667, 0.5417], ["Si", 0.1667, 0.5, 0.4994], ["Si", 0.3333, 0.8333, 0.4994], ["Si", 0.1667, 1.0, 0.4994], ["Si", 0.3333, 0.3333, 0.4994], ["Si", 0.5, 0.6667, 0.4994], ["Si", 0.5, 0.1667, 0.4994], ["Si", 0.6667, 0.5, 0.4994], ["Si", 0.8333, 0.8333, 0.4994], ["Si", 0.6667, 1.0, 0.4994], ["Si", 0.8333, 0.3333, 0.4994], ["Si", 0.0, 0.6667, 0.4994], ["Si", 0.0, 0.1667, 0.4994], ["C", 0.1667, 0.6667, 0.4853], ["C", 0.3333, 0.0, 0.4853], ["C", 0.1667, 0.1667, 0.4853], ["C", 0.3333, 0.5, 0.4853], ["C", 0.5, 0.8333, 0.4853], ["C", 0.5, 0.3333, 0.4853], ["C", 0.6667, 0.6667, 0.4853], ["C", 0.8333, 0.0, 0.4853], ["C", 0.6667, 0.1667, 0.4853], ["C", 0.8333, 0.5, 0.4853], ["C", 0.0, 0.8333, 0.4853], ["C", 0.0, 0.3333, 0.4853], ["Si", 0.1667, 0.6667, 0.4432], ["Si", 0.3333, 0.0, 0.4432], ["Si", 0.1667, 0.1667, 0.4432], ["Si", 0.3333, 0.5, 0.4432], ["Si", 0.5, 0.8333, 0.4432], ["Si", 0.5, 0.3333, 0.4432], ["Si", 0.6667, 0.6667, 0.4432], ["Si", 0.8333, 0.0, 0.4432], ["Si", 0.6667, 0.1667, 0.4432], ["Si", 0.8333, 0.5, 0.4432], ["Si", 0.0, 0.8333, 0.4432], ["Si", 0.0, 0.3333, 0.4432], ["C", 1.0, 0.5, 0.4293], ["C", 0.1667, 0.8333, 0.4293], ["C", 0.0, 0.0, 0.4293], ["C", 0.1667, 0.3333, 0.4293], ["C", 0.3333, 0.6667, 0.4293], ["C", 0.3333, 0.1667, 0.4293], ["C", 0.5, 0.5, 0.4293], ["C", 0.6667, 0.8333, 0.4293], ["C", 0.5, 1.0, 0.4293], ["C", 0.6667, 0.3333, 0.4293], ["C", 0.8333, 0.6667, 0.4293], ["C", 0.8333, 0.1667, 0.4293], ["Si", 1.0, 0.5, 0.387], ["Si", 0.1667, 0.8333, 0.387], ["Si", 0.0, 0.0, 0.387], ["Si", 0.1667, 0.3333, 0.387], ["Si", 0.3333, 0.6667, 0.387], ["Si", 0.3333, 0.1667, 0.387], ["Si", 0.5, 0.5, 0.387], ["Si", 0.6667, 0.8333, 0.387], ["Si", 0.5, 1.0, 0.387], ["Si", 0.6667, 0.3333, 0.387], ["Si", 0.8333, 0.6667, 0.387], ["Si", 0.8333, 0.1667, 0.387], ["C", 0.1667, 0.6667, 0.3729], ["C", 0.3333, 0.0, 0.3729], ["C", 0.1667, 0.1667, 0.3729], ["C", 0.3333, 0.5, 0.3729], ["C", 0.5, 0.8333, 0.3729], ["C", 0.5, 0.3333, 0.3729], ["C", 0.6667, 0.6667, 0.3729], ["C", 0.8333, 0.0, 0.3729], ["C", 0.6667, 0.1667, 0.3729], ["C", 0.8333, 0.5, 0.3729], ["C", 0.0, 0.8333, 0.3729], ["C", 0.0, 0.3333, 0.3729], ["H", 0.1667, 0.6667, 0.349], ["H", 0.3333, 0.0, 0.349], ["H", 0.1667, 0.1667, 0.349], ["H", 0.3333, 0.5, 0.349], ["H", 0.5, 0.8333, 0.349], ["H", 0.5, 0.3333, 0.349], ["H", 0.6667, 0.6667, 0.349], ["H", 0.8333, 0.0, 0.349], ["H", 0.6667, 0.1667, 0.349], ["H", 0.8333, 0.5, 0.349], ["H", 0.0, 0.8333, 0.349], ["H", 0.0, 0.3333, 0.349], ["Si", 0.0, 0.4977, 0.9989], ["Si", 0.1678, 0.8331, 0.0024], ["Si", 0.003, 0.9992, 0.0025], ["Si", 0.1644, 0.3284, 0.0021], ["Si", 0.333, 0.6674, 0.0009], ["Si", 0.3323, 0.1678, 0.9989], ["Si", 0.4956, 0.4981, 0.0001], ["Si", 0.6633, 0.8283, 0.9993], ["Si", 0.495, 0.9953, 0.9984], ["Si", 0.6737, 0.3336, 0.9964], ["Si", 0.8333, 0.6645, 0.0003], ["Si", 0.8336, 0.1601, 0.999], ["C", 0.166, 0.6646, 0.014], ["C", 0.3335, 0.0016, 0.0139], ["C", 0.1672, 0.165, 0.0158], ["C", 0.3302, 0.4987, 0.0145], ["C", 0.4999, 0.8327, 0.0143], ["C", 0.5038, 0.3334, 0.0119], ["C", 0.6648, 0.6631, 0.0136], ["C", 0.8321, 0.9951, 0.0137], ["C", 0.6661, 0.1629, 0.0114], ["C", 0.8342, 0.4984, 0.0135], ["C", 0.0004, 0.8317, 0.0151], ["C", 0.9973, 0.3296, 0.0136], ["Si", 0.1664, 0.6659, 0.0563], ["Si", 0.3337, 0.0009, 0.056], ["Si", 0.167, 0.1662, 0.0569], ["Si", 0.3327, 0.5, 0.0565], ["Si", 0.5001, 0.8335, 0.0561], ["Si", 0.5015, 0.3336, 0.0551], ["Si", 0.666, 0.6656, 0.0559], ["Si", 0.8325, 0.999, 0.0561], ["Si", 0.6664, 0.1659, 0.055], ["Si", 0.833, 0.4992, 0.0556], ["Si", 0.0002, 0.8331, 0.0568], ["Si", 0.9988, 0.3324, 0.056], ["C", 0.1667, 0.5, 0.0701], ["C", 0.3333, 0.8333, 0.0701], ["C", 0.1667, 1.0, 0.0701], ["C", 0.3333, 0.3333, 0.0701], ["C", 0.5, 0.6667, 0.0701], ["C", 0.5, 0.1667, 0.0701], ["C", 0.6667, 0.5, 0.0701], ["C", 0.8333, 0.8333, 0.0701], ["C", 0.6667, 1.0, 0.0701], ["C", 0.8333, 0.3333, 0.0701], ["C", 0.0, 0.6667, 0.0701], ["C", 0.0, 0.1667, 0.0701], ["Si", 0.1667, 0.5, 0.1124], ["Si", 0.3333, 0.8333, 0.1124], ["Si", 0.1667, 1.0, 0.1124], ["Si", 0.3333, 0.3333, 0.1124], ["Si", 0.5, 0.6667, 0.1124], ["Si", 0.5, 0.1667, 0.1124], ["Si", 0.6667, 0.5, 0.1124], ["Si", 0.8333, 0.8333, 0.1124], ["Si", 0.6667, 1.0, 0.1124], ["Si", 0.8333, 0.3333, 0.1124], ["Si", 0.0, 0.6667, 0.1124], ["Si", 0.0, 0.1667, 0.1124], ["C", 0.1667, 0.6667, 0.1265], ["C", 0.3333, 0.0, 0.1265], ["C", 0.1667, 0.1667, 0.1265], ["C", 0.3333, 0.5, 0.1265], ["C", 0.5, 0.8333, 0.1265], ["C", 0.5, 0.3333, 0.1265], ["C", 0.6667, 0.6667, 0.1265], ["C", 0.8333, 0.0, 0.1265], ["C", 0.6667, 0.1667, 0.1265], ["C", 0.8333, 0.5, 0.1265], ["C", 0.0, 0.8333, 0.1265], ["C", 0.0, 0.3333, 0.1265], ["Si", 0.1667, 0.6667, 0.1687], ["Si", 0.3333, 0.0, 0.1687], ["Si", 0.1667, 0.1667, 0.1687], ["Si", 0.3333, 0.5, 0.1687], ["Si", 0.5, 0.8333, 0.1687], ["Si", 0.5, 0.3333, 0.1687], ["Si", 0.6667, 0.6667, 0.1687], ["Si", 0.8333, 0.0, 0.1687], ["Si", 0.6667, 0.1667, 0.1687], ["Si", 0.8333, 0.5, 0.1687], ["Si", 0.0, 0.8333, 0.1687], ["Si", 0.0, 0.3333, 0.1687], ["C", 1.0, 0.5, 0.1826], ["C", 0.1667, 0.8333, 0.1826], ["C", 0.0, 0.0, 0.1826], ["C", 0.1667, 0.3333, 0.1826], ["C", 0.3333, 0.6667, 0.1826], ["C", 0.3333, 0.1667, 0.1826], ["C", 0.5, 0.5, 0.1826], ["C", 0.6667, 0.8333, 0.1826], ["C", 0.5, 1.0, 0.1826], ["C", 0.6667, 0.3333, 0.1826], ["C", 0.8333, 0.6667, 0.1826], ["C", 0.8333, 0.1667, 0.1826], ["Si", 1.0, 0.5, 0.2249], ["Si", 0.1667, 0.8333, 0.2249], ["Si", 0.0, 0.0, 0.2249], ["Si", 0.1667, 0.3333, 0.2249], ["Si", 0.3333, 0.6667, 0.2249], ["Si", 0.3333, 0.1667, 0.2249], ["Si", 0.5, 0.5, 0.2249], ["Si", 0.6667, 0.8333, 0.2249], ["Si", 0.5, 1.0, 0.2249], ["Si", 0.6667, 0.3333, 0.2249], ["Si", 0.8333, 0.6667, 0.2249], ["Si", 0.8333, 0.1667, 0.2249], ["C", 0.1667, 0.6667, 0.2389], ["C", 0.3333, 0.0, 0.2389], ["C", 0.1667, 0.1667, 0.2389], ["C", 0.3333, 0.5, 0.2389], ["C", 0.5, 0.8333, 0.2389], ["C", 0.5, 0.3333, 0.2389], ["C", 0.6667, 0.6667, 0.2389], ["C", 0.8333, 0.0, 0.2389], ["C", 0.6667, 0.1667, 0.2389], ["C", 0.8333, 0.5, 0.2389], ["C", 0.0, 0.8333, 0.2389], ["C", 0.0, 0.3333, 0.2389], ["H", 0.1667, 0.6667, 0.2628], ["H", 0.3333, 0.0, 0.2628], ["H", 0.1667, 0.1667, 0.2628], ["H", 0.3333, 0.5, 0.2628], ["H", 0.5, 0.8333, 0.2628], ["H", 0.5, 0.3333, 0.2628], ["H", 0.6667, 0.6667, 0.2628], ["H", 0.8333, 0.0, 0.2628], ["H", 0.6667, 0.1667, 0.2628], ["H", 0.8333, 0.5, 0.2628], ["H", 0.0, 0.8333, 0.2628], ["H", 0.0, 0.3333, 0.2628], ["Al", 0.6308, 0.7448, 0.7454], ["Al", 0.0409, 0.3245, 0.8911], ["O", 0.808, 0.8824, 0.7506], ["O", 0.3626, 0.8362, 0.8035], ["Al", 0.8205, 0.5803, 0.8771], ["Al", 0.3158, 0.3905, 0.8234], ["O", 0.0034, 0.6762, 0.8612], ["O", 0.6448, 0.8114, 0.9631], ["O", 0.6706, 0.8562, 0.65], ["O", 0.522, 0.5018, 0.6485], ["Al", 0.8597, 0.4111, 0.9374], ["O", 0.3592, 0.0664, 0.696], ["O", 0.8539, 0.6842, 0.9645], ["O", 0.4851, 0.7418, 0.7653], ["O", 0.4766, 0.9841, 0.7411], ["O", 0.0122, 0.8414, 0.9127], ["Ti", 0.1557, 0.5645, 0.6767], ["O", 0.4398, 0.3624, 0.9146], ["O", 0.1619, 0.3066, 0.9656], ["Al", 0.1609, 0.4707, 0.7784], ["O", 0.7195, 0.5551, 0.701], ["O", 0.0401, 0.6891, 0.8024], ["O", 0.8629, 0.1812, 0.6487], ["O", 0.2893, 0.5319, 0.8088], ["Al", 0.3565, 0.6035, 0.8775], ["Ti", 0.7341, 0.4841, 0.7369], ["O", 0.0697, 0.3834, 0.695], ["Al", 0.1025, 0.6724, 0.731], ["Al", 0.0072, 0.8327, 0.95], ["Al", 0.9181, 0.9057, 0.8934], ["Al", 0.6343, 0.558, 0.795], ["O", 0.3848, 0.4632, 0.8595], ["O", 0.9896, 0.4151, 0.7957], ["Al", 0.0922, 0.6485, 0.8931], ["O", 0.1376, 0.2646, 0.9139], ["Al", 0.0197, 0.1497, 0.9435], ["O", 0.4074, 0.21, 0.859], ["Al", 0.3376, 0.0248, 0.7347], ["O", 0.7042, 0.3393, 0.9604], ["O", 0.8842, 0.0207, 0.9165], ["O", 0.0432, 0.0856, 0.7504], ["O", 0.6112, 0.9819, 0.9045], ["O", 0.9365, 0.8918, 0.8225], ["Al", 0.8676, 0.5014, 0.8007], ["Al", 0.6664, 0.5003, 0.6652], ["O", 0.4592, 0.6523, 0.9089], ["O", 0.4514, 0.7574, 0.8516], ["O", 0.4859, 0.1553, 0.8075], ["O", 0.7758, 0.3345, 0.8282], ["Al", 0.7573, 0.7778, 0.8373], ["O", 0.6436, 0.0859, 0.6928], ["O", 0.7896, 0.1384, 0.7521], ["O", 0.8723, 0.034, 0.6959], ["O", 0.3414, 0.6831, 0.9632], ["O", 0.3326, 0.1631, 0.6465], ["Al", 0.4929, 0.6687, 0.9458], ["Al", 0.6574, 0.1342, 0.7311], ["O", 0.6415, 0.3221, 0.652], ["Al", 0.8998, 0.2739, 0.8219], ["O", 0.6381, 0.5897, 0.7551], ["O", 0.9204, 0.5724, 0.7486], ["O", 0.0131, 0.5126, 0.6472], ["Al", 0.4444, 0.7163, 0.8084], ["Al", 0.5262, 0.1334, 0.673], ["Ti", 0.1909, 0.0542, 0.6736], ["O", 0.1801, 0.2068, 0.8258], ["O", 0.0237, 0.8834, 0.6985], ["Al", 0.5966, 0.9296, 0.8679], ["O", 0.0155, 0.9982, 0.965], ["Al", 0.3173, 0.829, 0.9449], ["O", 0.0343, 0.0322, 0.6482], ["Al", 0.6874, 0.9465, 0.6834], ["Al", 0.0291, 0.7953, 0.8309], ["O", 0.9054, 0.539, 0.9076], ["Al", 0.2109, 0.2306, 0.7402], ["Al", 0.8807, 0.0629, 0.768], ["O", 0.4847, 0.0018, 0.6467], ["O", 0.5513, 0.0552, 0.8502], ["Al", 0.7628, 0.0855, 0.9244], ["O", 0.1655, 0.8318, 0.9648], ["O", 0.4685, 0.974, 0.9624], ["O", 0.4637, 0.5025, 0.9634], ["O", 0.156, 0.5185, 0.8831], ["O", 0.8769, 0.2787, 0.9134], ["O", 0.0293, 0.6324, 0.6946], ["O", 0.2718, 0.7014, 0.7098], ["Al", 0.4283, 0.7976, 0.7321], ["O", 0.3505, 0.1844, 0.7526], ["O", 0.9722, 0.2429, 0.8552], ["Al", 0.4006, 0.9862, 0.8259], ["O", 0.6067, 0.6994, 0.812], ["O", 0.6388, 0.2885, 0.7274], ["O", 0.1596, 0.3252, 0.6467], ["O", 0.2159, 0.3752, 0.7568], ["O", 0.8332, 0.6547, 0.6487], ["O", 0.7854, 0.6074, 0.819], ["Al", 0.3222, 0.3253, 0.9428], ["Al", 0.4883, 0.2743, 0.7815], ["O", 0.1447, 0.8484, 0.6495], ["O", 0.1908, 0.8603, 0.7494], ["O", 0.7873, 0.73, 0.8746], ["O", 0.1753, 0.1813, 0.7], ["O", 0.5828, 0.8105, 0.7122], ["O", 0.4589, 0.4007, 0.8015], ["O", 0.3063, 0.6471, 0.6494], ["O", 0.1885, 0.6292, 0.7614], ["O", 0.0546, 0.0329, 0.8688], ["O", 0.0031, 0.494, 0.9627], ["Al", 0.2004, 0.7703, 0.7831], ["O", 0.2189, 0.9455, 0.8341], ["Al", 0.596, 0.2476, 0.8447], ["Al", 0.9895, 0.7413, 0.673], ["Al", 0.9616, 0.0717, 0.8386], ["O", 0.3235, 0.1829, 0.9632], ["O", 0.8509, 0.1447, 0.9619], ["Ti", 0.0166, 0.2186, 0.674], ["Al", 0.4735, 0.3781, 0.8787], ["Al", 0.9437, 0.96, 0.7213], ["O", 0.6531, 0.4181, 0.8681], ["Al", 0.2225, 0.1022, 0.8504], ["O", 0.7607, 0.9398, 0.853], ["O", 0.6812, 0.4106, 0.7798], ["O", 0.2486, 0.777, 0.9098], ["O", 0.895, 0.1181, 0.8053]]}, "definitions": "The barrier for holes is the channel's valence edge less the insulator's, and that for electrons is the insulator's conduction edge less the channel's. By our own rule, the glass's valence edge passes over one filled level for every 20 anions, which in oxides usually puts it 0.2 to 0.7 eV under the highest, and with nitrogen can put it further. Its conduction edge passes over up to as many empty levels that are spread over fewer than ten atoms.", "run_times": ["r²SCAN and HSE06 on the channel's crystal (8 atoms): 8 s on 16 vCPUs (Intel Xeon).", "melt, quench and vibrations of the glass with PET-MAD, 6 runs (125 atoms): 1,057 to 2,979 s each on 4 vCPUs (AMD EPYC, Intel Xeon).", "r²SCAN relaxation of the glass in the DFT code, 6 runs (125 atoms): 115 to 722 s each on 16 vCPUs (AMD EPYC, Intel Xeon).", "levels of the glass in the DFT code, once with HSE06 and twice with dielectric-dependent PBE0, 6 runs (125 atoms): 191 to 329 s each on 16 vCPUs (AMD EPYC).", "melt and quench of the insulator on the channel with PET-MAD, 10 runs (292 atoms): 1,363 to 2,437 s each on 16 vCPUs (AMD EPYC).", "r²SCAN relaxation of the stack in the DFT code, 10 runs (388 atoms): 156 to 417 s each on 16 vCPUs (AMD EPYC, Intel Xeon)."]}